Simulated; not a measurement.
{"formula": "SrPtSn2", "space_group": "Cmcm", "property": "Bader charges", "method": {"name": "r²SCAN, with Bader's analysis of the density", "program": "our DFT code", "known_error": "In our tests on over 100 crystals, our DFT code's and VASP's mean charges of an element differed by 0.01 e in the median, and by about 0.3 e at most, in perchlorates, where our DFT code's match a calculation with all the electrons."}, "notes": ["Sites are numbered by element in the order of the structure's list, and are given only where an element's atoms differ by 0.05 e or more.", "A Bader charge is not an oxidation state: in a salt it's usually smaller, and in an alloy it also counts how the atoms share the space.", "Our own script averages the atoms' charges, and gives any maximum of the density on a bond between two like atoms of a non-metal or metalloid to those atoms.", "Electrons between the atoms, as in an electride, count as an atom's unless the density has a maximum there.", "The values leave out spin–orbit coupling."], "values": {"mean_charges_e": {"Sr": 1.42, "Pt": -1.45, "Sn": 0.01}, "charges_of_unlike_sites_e": {"Sn1": -0.47, "Sn2": 0.5}, "mean_basin_volumes_Å3": {"Sr": 20.3, "Pt": 28.4, "Sn": 28.2}}, "structure": {"cell": {"a": 4.701, "b": 19.365, "c": 4.62}, "sites": [["Sr", "4c", 0, 0.1105, 0.25], ["Pt", "4c", 0, 0.3208, 0.25], ["Sn", "4c", 0, 0.4567, 0.25], ["Sn", "4c", 0, 0.7502, 0.25]], "relaxed_in": "r²SCAN", "starting_structure": "a calculated one from the Open Quantum Materials Database"}, "ground_state": {"method": "r²SCAN", "program": "our DFT code", "energy_above_hull_meV_per_atom": 0, "magnetic_order": "none"}, "run_times": {"this_property": ["Our DFT code, r²SCAN single point with Bader charges (8 atoms, 448 k-points): 28 s on 4 vCPUs (AMD EPYC)."]}}